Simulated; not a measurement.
{"formula": "Ca4AuSn8", "space_group": "Pmm2", "property": "Bader charges", "method": {"name": "r²SCAN, with Bader's analysis of the density", "program": "our DFT code", "known_error": "In our tests on over 100 crystals, our DFT code's and VASP's mean charges of an element differed by 0.01 e in the median, and by about 0.3 e at most, in perchlorates, where our DFT code's match a calculation with all the electrons."}, "notes": ["Sites are numbered by element in the order of the structure's list, and are given only where an element's atoms differ by 0.05 e or more.", "A Bader charge is not an oxidation state: in a salt it's usually smaller, and in an alloy it also counts how the atoms share the space.", "Our own script averages the atoms' charges, and gives any maximum of the density on a bond between two like atoms of a non-metal or metalloid to those atoms.", "Electrons between the atoms, as in an electride, count as an atom's unless the density has a maximum there.", "The values leave out spin–orbit coupling.", "The remaining notes are on the crystal's structure and ground state.", "r²SCAN puts grey tin, the reference for Sn, about 0.1 eV per atom too far below white tin, the metal (against the real difference in Mehl et al., arXiv:2010.07168). So a metal's formation energy can be about 0.1 eV too high for each Sn atom, as our fit to measured intermetallics also finds, with a wide scatter. That changes its energy above the hull only where elemental Sn is a competing phase."], "values": {"mean_charges_e": {"Ca": 1.37, "Au": -1.21, "Sn": -0.53}, "charges_of_unlike_sites_e": {"Ca1": 1.37, "Ca2": 1.32, "Ca3": 1.34, "Ca4": 1.45, "Sn1": -0.45, "Sn2": -0.72, "Sn3": -0.86, "Sn4": -0.16, "Sn5": -0.65, "Sn6": -0.13, "Sn7": -0.9, "Sn8": -0.4}, "mean_basin_volumes_Å3": {"Ca": 15.1, "Au": 29.7, "Sn": 33.6}}, "structure": {"cell": {"a": 4.437, "b": 4.564, "c": 17.742}, "sites": [["Ca", "1a", 0, 0, 0], ["Ca", "1b", 0, 0.5, 0.4781], ["Ca", "1c", 0.5, 0, 0.1926], ["Ca", "1d", 0.5, 0.5, 0.6916], ["Au", "1a", 0, 0, 0.7575], ["Sn", "1a", 0, 0, 0.3332], ["Sn", "1a", 0, 0, 0.6082], ["Sn", "1b", 0, 0.5, 0.1578], ["Sn", "1b", 0, 0.5, 0.8551], ["Sn", "1c", 0.5, 0, 0.5005], ["Sn", "1c", 0.5, 0, 0.8569], ["Sn", "1d", 0.5, 0.5, 0.0506], ["Sn", "1d", 0.5, 0.5, 0.3389]], "relaxed_in": "r²SCAN", "starting_structure": "a calculated one from the Alexandria database"}, "ground_state": {"method": "r²SCAN", "program": "our DFT code", "energy_above_hull_meV_per_atom": 117, "magnetic_order": "none"}, "run_times": {"this_property": ["Our DFT code, r²SCAN single point with Bader charges (13 atoms, 256 k-points): 16 s on 16 vCPUs (AMD EPYC)."]}}